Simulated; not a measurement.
{"formula": "BaRuF6", "space_group": "R-3m", "property": "effective masses", "method": {"name": "r²SCAN without spin–orbit coupling or phonons, as the bare bands' conductivity masses, averaged over each edge's carriers at 300 K", "program": "The DFT code and BoltzTraP2 26.3.1", "known_error": "We have no test on magnets or on bands as narrow as its electrons' and holes', whose masses depend strongly on the functional, and whose real carriers often hop as small polarons."}, "notes": ["A carrier's mass is the harmonic mean over directions.", "The distance to the next band is the least at one k-point, among the states within 0.1 eV of the edge.", "The masses are averaged over magnetic domains.", "The moments are held in their order, which a real crystal may have lost at 300 K. Another order, even of nearly the same energy, can halve or double a heavy mass.", "The remaining notes are on the crystal's structure and ground state.", "r²SCAN can choose the wrong magnetic order, or give one to a crystal that really has none."], "caution": "Some of these results are doubtful; see the notes after them.", "values": {"electron_mass_mₑ": 36, "electron_masses_by_direction_mₑ": {"in the ab plane": 47, "along c": 25}, "electron_density_of_states_mass_mₑ": 16, "effective_density_of_conduction_states_at_300_K_per_cm3": 1.7e+21, "distance_to_the_next_conduction_band_of_its_spin_eV": 0.0, "hole_mass_mₑ": 37, "hole_masses_by_direction_mₑ": {"in the ab plane": 42, "along c": 31}, "hole_density_of_states_mass_mₑ": 19, "effective_density_of_valence_states_at_300_K_per_cm3": 2e+21, "distance_to_the_next_valence_band_of_its_spin_eV": 0.72}, "structure": {"cell": {"a": 7.496, "c": 7.205}, "sites": [["Ba", "3a", 0, 0, 0], ["Ru", "3b", 0, 0, 0.5], ["F", "18h", 0.1183, 0.8817, 0.6607]], "relaxed_in": "r²SCAN", "starting_structure": "a calculated one, made by putting other elements into a structure from the Materials Project or the Crystallography Open Database and relaxing it with the learned potential PET-OMat"}, "ground_state": {"method": "r²SCAN", "program": "dft", "energy_above_hull_meV_per_atom": 0, "magnetic_order": "antiferromagnetic"}, "notes_on_the_results": {"notes": ["The gap of these bands, 0.68 eV, is well under HSE06's, 2.49, so their edges may be other states than the real ones, or have other shapes.", "The magnetic cell is twice as large as the crystal's primitive cell. That folds the bands, so the next band can be the same one, brought from another wavevector.", "The remaining notes are on the crystal's structure and ground state.", "In its magnetic order, a distortion strains the crystal by up to 1.6% and shifts atoms by up to 0.01 Å, which is averaged out in the structure that is given.", "Without a U, the gap in r²SCAN of a compound with moments on an open d shell can be several times too narrow.", "The ground state leaves out spin–orbit coupling, which is strong on Ru, and can change or remove the moments, and with them the order and any gap."]}, "run_times": {"this_property": ["r²SCAN single point with band energies, 4 runs (16 atoms, 216 k-points, spin-polarised): from 24 s (bands at 40 k-points) to 43 s (bands at 320 k-points) on 16 vCPUs (AMD EPYC), summing to 2.5 min.", "BoltzTraP2, band interpolation and Boltzmann transport (16 atoms, 6 bands, 78 irreducible k-points): 5 s on 4 vCPUs (AMD EPYC).", "Together these used 40 vCPU-minutes."]}}